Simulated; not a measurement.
{"formula": "Hf3TiRh2", "space_group": "P4/mmm", "property": "relaxed structure and formation energy", "method": {"name": "r²SCAN", "program": "dft", "known_error": "On alloys and other crystals with few anions or none in our tests, it missed measured formation enthalpies by 0.05 eV per atom and volumes by 1.5% on average. Its competing phases and elements may have used any of our builds. Put on one zero, their energies agreed within 0.13 meV per atom in nine of ten, but about one magnetic run in fifty ended in another state."}, "notes": ["A learned potential took the relaxation's first steps, and DFT finished it. No distortion of lower symmetry was looked for, except any that an order of spins or orbitals brings, so the crystal may be unstable against one.", "The values with spin–orbit coupling rest on a further run, with no atom moved and the spins started along c. All the others leave it out.", "The hull is built from a list of measured and predicted phases of these elements, in the same method. Most of those were relaxed by a learned potential and then loosely by DFT, which in a few left the potential's cell as it was.", "In our tests the cohesive energies of 22 transition metals missed by 0.4 eV per atom on average, and a compound carries its elements' errors in proportion.", "The states at the Fermi level are averaged over about 0.1 eV.", "A label such as Hf1 counts that element's sites, in the structure's order.", "The formation energy is relative to hcp Hf, ω-Ti (lower in r²SCAN than its usual form) and fcc Rh.", "Our list of phases has no other structure of this formula, so none was compared."], "caution": "Some of these results are doubtful; see the notes after them.", "structure": {"cell": {"a": 3.312, "c": 9.86}, "sites": [["Hf", "1a", 0, 0, 0], ["Hf", "2g", 0, 0, 0.3217], ["Ti", "1d", 0.5, 0.5, 0.5], ["Rh", "2h", 0.5, 0.5, 0.1563]], "relaxed_in": "r²SCAN", "before_relaxation": {"source": "a calculated one from the Alexandria database", "space_group": "P4/mmm", "cell": {"a": 3.288, "c": 10.05}, "sites": [["Hf", "1a", 0, 0, 0], ["Hf", "2g", 0, 0, 0.3216], ["Ti", "1d", 0.5, 0.5, 0.5], ["Rh", "2h", 0.5, 0.5, 0.1544]]}}, "values": {"formation_energy_eV_per_atom": -0.623, "energy_above_hull_meV_per_atom": 25, "cohesive_energy_eV_per_atom": 6.4, "band_gap_eV": 0.0, "states_at_fermi_level_per_eV_per_atom": 0.59, "unenhanced_sommerfeld_coefficient_mJ_per_K2_per_mol_of_atoms": 1.39, "density_g_per_cm3": 12.12, "volume_Å3_per_atom": 18.03, "magnetic_order": "antiferromagnetic", "kind_of_order_is_decided_in_this_method": true, "net_moment_μB_per_formula_unit": 0.0, "formation_energy_with_spin_orbit_eV_per_atom": -0.63, "band_gap_with_spin_orbit_eV": 0.0, "states_at_fermi_level_with_spin_orbit_per_eV_per_atom": 0.6, "dimensions_of_bonding": 3, "is_polar": false, "nearest_neighbours_Å": {"Hf–Rh": 2.8, "Hf–Ti": 2.93}, "neighbours": {"Hf1": "8 Rh at 2.80 Å and 6 Hf (2 at 3.17 and 4 at 3.31 Å)", "Hf2": "4 Rh at 2.85 Å, 4 Ti at 2.93 Å and 6 Hf (1 at 3.17, 4 at 3.31 and 1 at 3.52 Å)", "Ti": "8 Hf at 2.93 Å, 4 Ti at 3.31 Å and 2 Rh at 3.39 Å", "Rh": "8 Hf (4 at 2.80 and 4 at 2.85 Å), 5 Rh (1 at 3.08 and 4 at 3.31 Å) and 1 Ti at 3.39 Å"}, "lowest_mixture_of_other_formulas": [{"formula": "Hf2Rh", "space_group": "I4/mmm", "share_of_atoms": 0.75, "formation_energy_eV_per_atom": -0.641, "structure_is_by_analogy": true}, {"formula": "Ti2Rh", "space_group": "I4/mmm", "share_of_atoms": 0.25, "formation_energy_eV_per_atom": -0.667, "structure_is_from": "the Materials Project"}], "energy_above_that_mixture_meV_per_atom": 25}, "notes_on_the_results": {"notes": ["Only some starts reach its moments, and DFT often gives such a metal moments that the real one lacks, so this one's may not be real."]}, "run_times": {"relaxation_and_ground_state": ["The learned potential PET-MAD, first guess at the structure, which DFT may not use (6 atoms): 9 s on 4 vCPUs (AMD EPYC).", "r²SCAN single point, 26 runs: from 10 s (6 atoms, 324 k-points, light settings) to 89 s (12 atoms, 144 k-points, spin-polarised, light settings) on 4 vCPUs, summing to 12 min.", "r²SCAN single point, 5 runs (spin-polarised): from 18 s (24 atoms, 81 k-points, light settings) to 59 s (24 atoms, 256 k-points) on 16 vCPUs, summing to 3.1 min.", "r²SCAN relaxation, 2 runs (6 atoms, 384 k-points, 5 steps): 13 to 20 s each on 4 vCPUs.", "r²SCAN relaxation, 5 runs: from 13 s (6 atoms, 864 k-points, 4 steps) to 2.4 min (24 atoms, 256 k-points, spin-polarised, 4 steps) on 16 vCPUs, summing to 5.0 min.", "r²SCAN single point with band energies (24 atoms, 256 k-points, bands at 71 k-points, spin-polarised): 81 s on 16 vCPUs (AMD EPYC).", "r²SCAN single point with density of states (24 atoms, 49 k-points, 392-point k-mesh for the density of states, spin-polarised): 72 s on 16 vCPUs (Intel Xeon).", "r²SCAN+SOC single point with density of states (24 atoms, 49 k-points, 392-point k-mesh for the density of states): 5.6 min on 16 vCPUs (Intel Xeon).", "Together these used 5.1 vCPU-hours."]}}